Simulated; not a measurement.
{"formula": "Tl3CeSb2Te6", "space_group": "C2/m", "property": "magnetic ordering temperature, exchange couplings and magnons", "method": {"name": "r²SCAN+rVV10 fit to collinear orders' energies, with a classical Monte Carlo", "program": "The DFT code and UppASD 6.0.2", "known_error": "Our tests had too few crystals with such spins to give its error."}, "notes": ["The Curie–Weiss temperature is much rougher than an ordering temperature, and can have the wrong sign where couplings compete.", "With the same couplings, quantum spins S would have mean-field and Curie–Weiss temperatures (S + 1)/S times as large as these classical ones.", "The remaining notes are on the crystal's structure and ground state.", "r²SCAN leaves the 4f electron of trivalent Ce at the Fermi level, which can make an insulator a metal. A partly filled 4f shell has several states in r²SCAN, and a calculation can end in one that is up to 0.1 eV per atom above the lowest.", "The ground state's band edges weren't searched for again with spin–orbit coupling, so its gap with that may be too wide. The ground state's two gaps alone don't show whether spin–orbit coupling has inverted the bands.", "Beside the open 4f shell of trivalent Ce, Eu or Yb, the gap in r²SCAN+rVV10 usually opens at the 4f levels, and was 4 to 8 times too narrow in our tests on five oxides.", "With spin–orbit coupling a gap in r²SCAN+rVV10 is usually too narrow, unless the bands are inverted, so it needn't be nearer the real one than the gap without.", "r²SCAN+rVV10 can choose the wrong magnetic order, or give one to a crystal that really has none."], "caution": "Some of these results are doubtful; see the notes after them.", "values": {"neel_temperature_K": null}, "structure": {"cell": {"a": 7.811, "b": 13.485, "c": 8.298, "beta": 108.18}, "sites": [["Tl", "2a", 0, 0, 0], ["Tl", "4g", 0, 0.3382, 0], ["Ce", "2d", 0, 0.5, 0.5], ["Sb", "4h", 0, 0.1666, 0.5], ["Te", "4i", 0.2277, 0, 0.716], ["Te", "8j", 0.2463, 0.3284, 0.7218]], "relaxed_in": "r²SCAN+rVV10", "starting_structure": "a calculated one from the Alexandria database"}, "ground_state": {"method": "r²SCAN+rVV10", "program": "dft", "energy_above_hull_meV_per_atom": 13, "magnetic_order": "antiferromagnetic"}, "notes_on_the_results": {"notes": ["Those differ slightly, which adds to the error of any difference between the runs, and can by itself fail a check.", "The fit is too poor for any of the figures below to be given as a value. Such a misfit comes from couplings of more than two spins, from orbitals that are filled differently in different orders, or from longer couplings than could be fitted.", "The couplings are from the energies of collinear orders, with the relaxed crystal held. 10 runs were made, in cells of up to 24 atoms, of which 1 is left out, for moments that changed their sizes or directions. The k-meshes have 24 to 32 points.", "They are fitted to E = −Σ J e·e over pairs of unit vectors, so a positive J favours parallel spins. There are 3 couplings, out to 8.3 Å, which take in those of longer bonds. Of the couplings, 2 are too small to tell from none, and taken as none. The fit misses the energies by 0.06 meV per spin, where those energies span 0.15 meV per spin. The spins are Ce 1.0 μB, by the orders' net moments. Spin–orbit coupling is left out, and the functional describes the f moments of Ce badly, so what follows may be far from the truth.", "The chief couplings in meV, each with the first atom's number of such neighbours and how their spins lie: Ce–Ce −0.02 (4 at 7.79 Å, opposed).", "All of one atom's couplings add up to: Ce +0.08 meV. In such a sum each counts as positive where it favours this order. In the model, parallel spins lie 0.08 meV per spin above this order, with the structure held.", "In the model this order is stable against every small turn, so no spiral, canting or other order lies lower.", "In a classical Monte Carlo (UppASD) it orders at 0.12 K, against 0.29 K in mean field. In one direction its order has next to no stiffness, since its layers or chains are hardly coupled or since couplings cancel, and a lone layer or chain of such spins never quite orders. So the Monte Carlo's figure is only an estimate: the temperature at which the order spreads across the finite sample that was simulated, or across one of its layers. Whether and where the real crystal orders would depend on its anisotropy and on quantum fluctuations, which are left out. The Curie–Weiss temperature is −0.29 K for these classical spins.", "Magnons, by UppASD's linear spin-wave theory without anisotropy: their band is 0.15 meV wide, and long waves travel at 0.16 km/s in the fastest direction. The long waves' speed in the slowest direction couldn't be settled."]}, "run_times": {"this_property": ["r²SCAN+rVV10 single point, 6 runs (24 atoms, spin-polarised): from 65 s (24 k-points) to 18 min (30 k-points) on 16 vCPUs (Intel Xeon), summing to 51 min.", "r²SCAN+rVV10 single point, 4 runs (24 atoms, spin-polarised): from 44 s to 2.2 min (both of those: 24 k-points) on 16 vCPUs (Intel Xeon), summing to 5.1 min.", "UppASD, classical Heisenberg Monte Carlo temperature scan with the model's ground state and spin waves (2 spins and 4 couplings per cell, supercells of some thousands of spins): 25 s on 16 vCPUs (Intel Xeon).", "Together these used 15 vCPU-hours."]}}